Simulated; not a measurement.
{"formula": "KMnScTe3", "space_group": "Cmcm", "property": "magnetocrystalline anisotropy and orbital moments", "method": {"name": "r²SCAN with spin–orbit coupling, in the projected form, by second variation", "program": "dft", "known_error": "On insulators with first-row d³ or high-spin d⁵ ions in our tests, it missed the measured anisotropy by up to 0.35 meV per magnetic atom. On eight of those in the DFT code, second variation missed by up to 0.13 meV, which was half of that crystal's measured value, and gave the wrong sign for one with a tiny anisotropy. r²SCAN has no unique form for spins that can tilt. On 60 random magnets with small cells, in the DFT code but with older PAW data and coarser k-meshes, the spin–orbit part in its multicollinear form, which we trust less, differed from the projected form's by a median of 21%, and had the other sign for 6. In the projected form, second variation came within 10% of self-consistent runs for 56 of the 58 of those that had both."}, "notes": ["In the calculated order, spins are opposed in all of the Mn–Mn pairs at 4.25 Å and in none at 5.73 Å. The real crystal's pattern can be another.", "The anisotropy is for 0 K, and includes the dipolar energy. We haven't tested the orbital moments against measurements.", "The remaining notes are on the crystal's structure and ground state.", "Without a U, the gap in r²SCAN+rVV10 of a compound with moments on an open d shell can be several times too narrow.", "With spin–orbit coupling a gap in r²SCAN+rVV10 is usually too narrow, so it needn't be nearer the real one than the gap without.", "r²SCAN+rVV10 can choose the wrong magnetic order, or give one to a crystal that really has none."], "caution": "Some of these results are doubtful; see the notes after them.", "values": {"anisotropy_constant_MJ_per_m3": 0.12, "anisotropy_energy_meV_per_magnetic_atom": 0.14, "easy_axis": "[−0.08 1 0]", "hard_axis": "c", "direction_is_clear_of_the_known_error": false, "orbital_moments_μB": {"spins along [−0.08 1 0]": {"Mn": 0.041}, "spins along [1 0.01 0]": {"Mn": 0.042}}}, "structure": {"cell": {"a": 4.251, "b": 15.453, "c": 11.229}, "sites": [["K", "4c", 0, 0.2484, 0.25], ["Mn", "4c", 0, 0.5368, 0.25], ["Sc", "4a", 0, 0, 0], ["Te", "4c", 0, 0.9297, 0.25], ["Te", "8f", 0, 0.3716, 0.5495]], "relaxed_in": "r²SCAN+rVV10", "starting_structure": "a calculated one from the Alexandria database"}, "ground_state": {"method": "r²SCAN+rVV10", "program": "dft", "energy_above_hull_meV_per_atom": 0, "magnetic_order": "antiferromagnetic"}, "notes_on_the_results": {"notes": ["Spin–orbit coupling is added to the collinear state by second variation. In r²SCAN the spin moments within atomic spheres are Mn ±4.18 μB. Without spin–orbit coupling, and on a rough k-mesh, the gap is about 1.4 eV.", "The easiest direction comes out as [−0.08 1 0]. Spins along [1 0.01 0] cost 0.140 meV per magnetic atom more, and along c, the hardest, 0.752. The barrier between the first two is K = 0.122 MJ/m³. In our tests on insulators semilocal functionals have missed by as much as this K, so which direction is easiest is in some doubt. The order has less symmetry than the crystal, and this is for the domain whose spins are reversed by the shortest step along [1 −1 0] and kept by that along [110].", "In meV per magnetic atom, the energy along [1 0.01 0] less that along [−0.08 1 0] is made of +0.099 from spin–orbit coupling in second variation and +0.042 from the dipolar fields between the atoms (without a sample's shape). Half the change in each element's spin–orbit energy is K +0.000, Mn +0.070, Sc +0.007, Te +0.014. That splits what two elements cause together equally between them, and would add up to the first part if second order were exact.", "Orbital moments are means over a site's atoms, projected on orthogonalised (Löwdin) atomic orbitals, in second variation, and positive where parallel to the atom's spin.", "The dipolar part is summed over the spin density of the run without spin–orbit coupling. It leaves out each atom's field on itself, taking an atom to be all the points that lie nearest to it. With touching spheres as the atoms, it would be +0.041 meV per magnetic atom, in place of +0.042.", "In its projected form, r²SCAN sees the spin density only along the direction that is being tested, so a tilt of the spins away from that direction has no exchange field.", "The finest k-mesh has 96 points, with a smearing of 0.05 eV. The directions are compared by their free energies at that smearing. The PAW data and the cutoff, of 528 eV, are the defaults of the DFT code.", "The remaining notes are on the crystal's structure and ground state.", "The ground state's band edges weren't searched for again with spin–orbit coupling, so its gap with that may be too wide."]}, "run_times": {"this_property": ["r²SCAN single point (24 atoms, 12 k-points, spin-polarised): 21 s on 8 vCPUs (Intel Xeon).", "NumPy and SciPy, dipolar sum over the spin density: 19 s on 8 vCPUs (Intel Xeon).", "r²SCAN single point with force-theorem magnetic anisotropy, continued from the converged state, 2 runs (24 atoms, 12 k-points, spin-polarised): 66 s and 2.8 min (96-point k-mesh for the non-self-consistent bands) on 8 vCPUs (Intel Xeon).", "Together these used 36 vCPU-minutes."]}}